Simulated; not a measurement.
{"formula": "Sr4Al6O12Te", "space_group": "I-43m", "property": "infrared spectrum", "method": {"name": "r²SCAN, from the harmonic vibrations at Γ and the Born charges", "program": "dft", "known_error": "In our tests of r²SCAN on 200 measured infrared and Raman lines of 41 crystals, half of the frequencies were within 1.6% and nine in ten within 7%, soft ones worst, but no intensity was compared with a measurement."}, "notes": ["By symmetry, the optical modes are 3A1 + 5E, seen in Raman spectra alone; 10T2, seen in both Raman and infrared spectra; and 2A2 + 7T1, seen in neither.", "Only a few kinds of bond are examined in naming a mode's motion, so it may also stretch others.", "The lines are at their harmonic, transverse frequencies. Stability away from Γ wasn't calculated. Intensities are areas, averaged over directions and for a mole of the formula as it's written. A relative one has the largest as 100, and is null where symmetry forbids the line. Only the main shares of the kinetic energy are given.", "The values leave out spin–orbit coupling.", "The remaining notes are on the crystal's structure and ground state.", "The gap in r²SCAN is typically 20 to 30% too narrow, by our tests.", "With spin–orbit coupling a gap in r²SCAN is usually too narrow, so it needn't be nearer the real one than the gap without."], "structure": {"cell": {"a": 9.393}, "sites": [["Sr", "8c", 0.2075, 0.2075, 0.2075], ["Al", "12d", 0.25, 0.5, 0], ["O", "24g", 0.1564, 0.1564, 0.4653], ["Te", "2a", 0, 0, 0]], "relaxed_in": "r²SCAN", "starting_structure": "a calculated one from the Materials Project"}, "values": {"infrared_active_lines": 10, "strongest_line_cm-1": 877, "its_intensity_km_per_mol": 6794, "total_intensity_km_per_mol": 13048, "highest_polar_longitudinal_frequency_cm-1": 937, "lines": [{"frequency_cm-1": 70, "symmetry": "T2", "relative_intensity": 3, "raman_active": true, "kinetic_energy": "Te 66%, Sr 22%"}, {"frequency_cm-1": 71, "symmetry": "T1", "relative_intensity": null, "raman_active": false, "kinetic_energy": "Sr 53%, O 37%"}, {"frequency_cm-1": 73, "symmetry": "A1", "relative_intensity": null, "raman_active": true, "kinetic_energy": "Sr 84%, O 16%"}, {"frequency_cm-1": 92, "symmetry": "T2", "relative_intensity": 4, "raman_active": true, "kinetic_energy": "O 64%"}, {"frequency_cm-1": 107, "symmetry": "T2", "relative_intensity": 2, "raman_active": true, "kinetic_energy": "Sr 85%"}, {"frequency_cm-1": 121, "symmetry": "E", "relative_intensity": null, "raman_active": true, "kinetic_energy": "Sr 99%"}, {"frequency_cm-1": 173, "symmetry": "T1", "relative_intensity": null, "raman_active": false, "kinetic_energy": "O 54%, Sr 31%"}, {"frequency_cm-1": 185, "symmetry": "T2", "relative_intensity": 9, "raman_active": true, "kinetic_energy": "O 46%, Sr 36%, Al 19%"}, {"frequency_cm-1": 186, "symmetry": "A1", "relative_intensity": null, "raman_active": true, "kinetic_energy": "O 84%, Sr 16%"}, {"frequency_cm-1": 190, "symmetry": "A2", "relative_intensity": null, "raman_active": false, "kinetic_energy": "Al 76%, O 24%"}, {"frequency_cm-1": 243, "symmetry": "T1", "relative_intensity": null, "raman_active": false, "kinetic_energy": "O 64%, Al 23%"}, {"frequency_cm-1": 288, "symmetry": "T2", "relative_intensity": 0, "raman_active": true, "kinetic_energy": "O 98%"}, {"frequency_cm-1": 305, "symmetry": "E", "relative_intensity": null, "raman_active": true, "kinetic_energy": "O 92%"}, {"frequency_cm-1": 385, "symmetry": "T2", "relative_intensity": 46, "raman_active": true, "kinetic_energy": "O 56%, Al 44%"}, {"frequency_cm-1": 386, "symmetry": "T1", "relative_intensity": null, "raman_active": false, "kinetic_energy": "O 51%, Al 47%"}, {"frequency_cm-1": 396, "symmetry": "T2", "relative_intensity": 0, "raman_active": true, "kinetic_energy": "O 84%"}, {"frequency_cm-1": 400, "symmetry": "A1", "relative_intensity": null, "raman_active": true, "kinetic_energy": "O 99%"}, {"frequency_cm-1": 433, "symmetry": "E", "relative_intensity": null, "raman_active": true, "kinetic_energy": "O 96%"}, {"frequency_cm-1": 495, "symmetry": "E", "relative_intensity": null, "raman_active": true, "kinetic_energy": "Al 79%, O 21%"}, {"frequency_cm-1": 514, "symmetry": "T1", "relative_intensity": null, "raman_active": false, "kinetic_energy": "Al 59%, O 41%"}, {"frequency_cm-1": 621, "symmetry": "T2", "relative_intensity": 20, "raman_active": true, "kinetic_energy": "Al 79%, O 20%", "motion": "stretches Al–O"}, {"frequency_cm-1": 679, "symmetry": "T2", "relative_intensity": 6, "raman_active": true, "kinetic_energy": "Al 78%, O 22%", "motion": "stretches Al–O"}, {"frequency_cm-1": 837, "symmetry": "A2", "relative_intensity": null, "raman_active": false, "kinetic_energy": "O 76%, Al 24%", "motion": "stretches Al–O"}, {"frequency_cm-1": 877, "symmetry": "T2", "relative_intensity": 100, "raman_active": true, "kinetic_energy": "O 75%, Al 25%", "motion": "stretches Al–O"}, {"frequency_cm-1": 908, "symmetry": "T1", "relative_intensity": null, "raman_active": false, "kinetic_energy": "O 74%, Al 26%", "motion": "stretches Al–O"}, {"frequency_cm-1": 928, "symmetry": "E", "relative_intensity": null, "raman_active": true, "kinetic_energy": "O 90%", "motion": "stretches Al–O"}, {"frequency_cm-1": 954, "symmetry": "T1", "relative_intensity": null, "raman_active": false, "kinetic_energy": "O 80%, Al 20%", "motion": "stretches Al–O"}]}, "ground_state": {"method": "r²SCAN", "program": "dft", "energy_above_hull_meV_per_atom": 0, "magnetic_order": "none"}, "notes_on_the_results": {"notes": ["The Born charges, as means over directions and each element's atoms, are 2.32 for Sr, 2.53 for Al, −1.88 for O and −1.87 for Te. A line's dipole needn't follow from the mean Born charges, since their principal values run from −2.33 to −1.44 for O. A flat surface's strongest phonon polariton, at which the permittivity is −1, lies at 920 cm⁻¹."]}, "run_times": {"this_property": ["r²SCAN DFPT Γ-point phonons, permittivity and Born charges with their ground state (23 atoms, 3×3×3 k-mesh, further k-points of its own for the field's response): 51 s on 16 vCPUs (AMD EPYC)."]}}